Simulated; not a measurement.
{"formula": "Na(O2)4", "space_group": "R-3m", "property": "magnetic ground state among collinear orders", "method": {"name": "r²SCAN", "program": "dft", "known_error": "On oxides and halides that come out as metals without a U in our tests, it told rightly whether a magnet has a net moment or is an antiferromagnet in 25 of 44, and gave moments to 32 of 38 that have no magnetic order. Its competing phases and elements may have used any of our builds. Put on one zero, their energies agreed within 0.13 meV per atom in nine of ten, but about one magnetic run in fifty ended in another state."}, "notes": ["The moments are spins alone, and a site's is that within a sphere whose radius is about 0.4 of its atom's shortest bond.", "A label such as O1 counts that element's sites, in the structure's order.", "r²SCAN can give a metal moments that are too large, or that the real one lacks, and can choose the wrong order."], "caution": "Some of these results are doubtful; see the notes after them.", "structure": {"cell": {"a": 5.926, "c": 13.316}, "sites": [["Na", "3a", 0, 0, 0], ["O", "6c", 0, 0, 0.4548], ["O", "18h", 0.162, 0.838, 0.787]], "relaxed_in": "r²SCAN", "starting_structure": "a guess, made by putting other elements into another crystal's structure, and relaxing or resizing it with learned potentials"}, "values": {"magnetic_order": "ferrimagnetic", "kind_of_order_is_decided_in_this_method": false, "net_moment_μB_per_formula_unit": 3.0, "magnetisation_T": 0.26, "site_moments_μB": {"O1": -0.54, "O2": 0.49}, "spin_polarisation_at_fermi_level_percent": -100, "whole_band_gap_of_the_insulating_spin_eV": 1.99, "list_of_orders": [{"order": "the ground state's order (spins opposed in none of the O2–O2 pairs at 2.82 Å, none at 2.88 Å, all of the O1–O2 pairs at 2.90 Å and none of the O2–O2 pairs at 3.58 Å)", "energy_meV_per_magnetic_atom": -14.9}, {"order": "spins opposed in none of the O2–O2 pairs at 2.82 Å, none at 2.88 Å, all of the O1–O2 pairs at 2.90 Å and all of the O2–O2 pairs at 3.58 Å", "energy_meV_per_magnetic_atom": -14.4}, {"order": "spins opposed in none of the O2–O2 pairs at 2.82 Å, all at 2.88 Å, all of the O1–O2 pairs at 2.90 Å and none of the O2–O2 pairs at 3.58 Å", "energy_meV_per_magnetic_atom": 0}]}, "ground_state": {"method": "r²SCAN", "program": "dft", "energy_above_hull_meV_per_atom": 19}, "notes_on_the_results": {"notes": ["By their coarse meshes of k-points, the list's energies can be several meV off.", "The polarisation is averaged over about 0.1 eV, and is negative since it favours the minority spin.", "The crystal's relaxation began in space group C2 with 9 atoms in the primitive cell, and ended within 0.03 Å of the higher symmetry of space group R-3m.", "Learned potentials relaxed some other structures of this formula and put them higher, and DFT didn't calculate them, so one may still be lower.", "The magnetic order is undecided, since the lowest states are too close to rank with confidence. One of them has opposed spins and no net moment, and the values are for another. Spins are parallel out to 2.88 Å, and opposed in all of the O1–O2 pairs at 2.96 Å and in none of the O2–O2 pairs at 3.05 Å.", "This is the lowest state found from 17 collinear starts. The list's distances and energies, per O, are from rougher runs with fewer k-points, on the structure relaxed from parallel spins. With the two compared states relaxed and with the full k-points, this state lies 17.3 meV per O below the state that parallel spins led to. Some spins of a parallel start turned over by themselves, so there is no relaxed parallel state to compare with. The list leaves out further states, from +0.3 up.", "It is a half-metal, with its gap in the majority spin. The crystal's O₂ or O₃ groups have unpaired electrons, which r²SCAN spreads into a band. The superoxides of K, Rb and Cs are really insulators (Kováčik et al., 2012, arXiv:1206.1423), and this crystal may well be one too."]}}